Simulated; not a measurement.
{"formula": "RbSn4S8", "space_group": "C2/m", "property": "Bader charges", "method": {"name": "r²SCAN+rVV10, with Bader's analysis of the density", "program": "our DFT code", "known_error": "In our tests on over 100 crystals, our DFT code's and VASP's mean charges of an element differed by 0.01 e in the median, and by about 0.3 e at most, in perchlorates, where our DFT code's match a calculation with all the electrons."}, "notes": ["A Bader charge is not an oxidation state: in a salt it's usually smaller, and in an alloy it also counts how the atoms share the space.", "Our own script averages the atoms' charges, and gives any maximum of the density on a bond between two like atoms of a non-metal or metalloid to those atoms.", "Electrons between the atoms, as in an electride, count as an atom's unless the density has a maximum there.", "The values leave out spin–orbit coupling."], "values": {"mean_charges_e": {"Rb": 0.87, "Sn": 1.62, "S": -0.92}, "mean_basin_volumes_Å3": {"Rb": 28.9, "Sn": 14.9, "S": 30.2}}, "structure": {"cell": {"a": 12.807, "b": 7.386, "c": 10.338, "beta": 127.7}, "sites": [["Rb", "2a", 0, 0, 0], ["Sn", "4h", 0, 0.2526, 0.5], ["Sn", "4i", 0.2538, 0, 0.506], ["S", "4i", -0.0032, 0, 0.3235], ["S", "4i", 0.4923, 0, 0.3168], ["S", "8j", 0.2443, 0.2481, 0.3195]], "relaxed_in": "r²SCAN+rVV10", "starting_structure": "a calculated one from the Alexandria database"}, "ground_state": {"method": "r²SCAN+rVV10", "program": "our DFT code", "energy_above_hull_meV_per_atom": 24, "magnetic_order": "none"}, "notes_on_the_results": {"notes": ["The basins leave out 15% of the cell, where the density is under 0.001 electrons per bohr³.", "The remaining notes are on the crystal's structure and ground state.", "The ground state's Fermi level lies about 0.4 eV above a gap of about 1.8 eV, with 1 electron between them for every 13 atoms."]}, "run_times": {"this_property": ["Our DFT code, r²SCAN+rVV10 single point with Bader charges (13 atoms, 245 k-points): 20 s on 16 vCPUs (AMD EPYC)."]}}